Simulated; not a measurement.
{"material": "amorphous Zn₃₉Ga₃₁In₂₅Al₅ oxide", "family": "amorphous oxide semiconductors", "design": {"base": "Zn", "second": "In", "second_percent": 25, "third": "Ga", "third_percent": 31, "fourth": "Al", "fourth_percent": 5}, "nominal_atomic_percent": {"Al": 2.17, "Ga": 13.45, "In": 10.85, "O": 56.62, "Zn": 16.92}, "method": "One cell of this glass, which learned potentials quenched from the melt and DFT then relaxed. One cell's values scatter about the glass's. Springs kept the hot anions from pairing. So fast a quench leaves more disorder than a real glass has, and the composition may really crystallise or unmix. VASP then calculated the cells in r²SCAN+rVV10 at one k-point, without spin. A cell counts as relaxed if no force is over 0.15 eV/Å. A learned potential proposes how the ions follow a strain or a field, and directions in which it slides are pinned. That can leave one cell's modulus a fifth too high. The moduli are Voigt's averages, an upper bound. Neighbours are counted within 1.32 times the cation's usual distance to its three nearest anions, and their means are over the cations. The mean bond length averages each kind of bond's median. The formation energy is from the elements' crystals and molecules, whose runs had their own cutoff and k-meshes, with no correction. The electrons' responses are plain r²SCAN's. The spectrum is of independent electrons on a finer mesh, with the empty bands raised by HSE06's shift. Tauc's line is fitted where α is 30,000 to 200,000 per cm, and no gap is given where it ends well below the cells' lowest transitions. The index is at 633 nm, from ε∞ in a finite field, with that spectrum's dispersion.", "check_against_measurements": {"summary": "Against measurements on dense films and bulk glasses of oxides and oxynitrides, this method's mean error, and its root-mean-square error in a change, were: density 1% low and 5% (45 cases); Young's modulus 18% low and 21% (29 cases); index 1% high and 3% (34 cases); dielectric constant κ 3% low and 37% (76 cases); Tauc gap 13% low and 23% (31 cases, and 1 with no value). Over amorphous materials of all sorts, they were 1% high and 2% for 50 bond lengths, and 1% high and 13% for 53 coordination numbers. No formation energy or thermal conductivity was compared.", "properties": {"density": {"bar": "met", "least_change_taken_as_resolved": "12%"}, "Young's modulus": {"bar": "missed, with an error in a change of 21% (23% among films), against a bar of 11% and 64% for predicting no change", "least_change_taken_as_resolved": "26%"}, "refractive index": {"bar": "missed, with an error in a change of 4.1% among films, against a bar of 3.5% and 19% for predicting no change", "least_change_taken_as_resolved": "7%"}, "dielectric constant κ": {"bar": "missed, with an error in a change of 37% (45% among films), against a bar of 15% and 90% for predicting no change", "least_change_taken_as_resolved": "57%"}, "mean bond length": {"bar": "missed, with an error in a change of 2.7% among films, against a bar of 2% and 22% for predicting no change", "least_change_taken_as_resolved": "4%"}, "mean coordination number": {"bar": "missed, with an error in a change of 13% (15% among films), against a bar of 10% and 69% for predicting no change", "least_change_taken_as_resolved": "17%"}}}, "atoms_in_the_cell": {"Al": 3, "Ga": 13, "In": 10, "O": 55, "Zn": 16}, "density_g_per_cm3": 5.628, "youngs_modulus_gpa": 98.524, "mean_coordination": 4.643, "mean_bond_length_angstrom": 1.997, "formation_energy_ev_per_atom": -1.878, "bulk_modulus_gpa": 95.716, "shear_modulus_gpa": 37.082, "failures": [], "structure_from_the_learned_potential": {"cubic_cell_side_angstrom": 10.639, "positions_angstrom": {"Al": [[7.187, 3.829, 4.483], [1.304, 0.867, 5.474], [3.66, 9.103, 9.407]], "Ga": [[6.881, 7.031, 8.202], [0.124, 7.639, 1.391], [5.404, 9.337, 6.71], [3.011, 9.566, 4.331], [3.363, 4.593, 4.754], [10.453, 3.981, 4.482], [1.286, 4.415, 9.314], [8.963, 4.8, 2.032], [0.08, 8.954, 4.108], [3.752, 3.038, 0.285], [1.451, 9.183, 7.466], [5.404, 5.222, 2.189], [9.018, 1.059, 4.452]], "In": [[1.8, 4.909, 2.111], [6.513, 9.361, 3.689], [8.706, 10.029, 6.928], [7.396, 0.833, 1.399], [7.748, 7.522, 1.072], [8.23, 6.524, 5.409], [6.946, 3.848, 10.578], [3.483, 6.454, 7.926], [1.108, 6.569, 5.637], [1.57, 1.244, 9.261]], "O": [[10.214, 4.668, 6.297], [0.196, 2.858, 9.018], [2.602, 4.54, 8.01], [6.729, 4.971, 5.772], [1.644, 1.769, 7.028], [0.018, 9.256, 2.315], [3.603, 1.944, 1.771], [10.594, 5.646, 9.366], [1.555, 7.318, 7.492], [5.419, 2.438, 7.61], [5.116, 7.003, 1.706], [7.912, 10.192, 5.007], [9.962, 7.522, 5.033], [0.063, 3.875, 2.539], [3.732, 6.118, 5.749], [4.699, 10.215, 10.215], [3.68, 4.93, 2.964], [2.26, 10.06, 6.126], [3.449, 7.459, 10.006], [6.529, 7.845, 6.582], [10.266, 9.183, 7.883], [8.593, 6.67, 7.615], [9.443, 6.574, 2.055], [7.219, 5.435, 1.374], [7.638, 2.261, 5.045], [0.853, 0.942, 0.653], [2.062, 9.853, 9.097], [4.15, 8.598, 7.788], [2.251, 0.659, 3.99], [1.711, 6.841, 1.51], [1.494, 4.926, 4.445], [7.42, 9.367, 1.833], [3.893, 2.95, 5.214], [6.121, 1.951, 0.111], [10.435, 10.447, 5.172], [9.775, 8.276, 10.599], [3.464, 2.08, 9.366], [8.933, 1.444, 7.36], [7.827, 3.795, 8.676], [3.311, 9.554, 2.344], [2.109, 3.98, 0.282], [5.477, 5.77, 8.378], [6.542, 10.52, 7.528], [5.789, 0.631, 2.872], [1.774, 8.146, 4.307], [10.597, 2.207, 4.958], [4.94, 4.488, 0.396], [6.025, 3.755, 3.194], [9.042, 1.223, 2.647], [8.693, 4.642, 3.943], [6.815, 7.236, 3.98], [8.754, 0.685, 10.448], [4.774, 9.277, 4.949], [8.829, 3.434, 0.778], [6.745, 7.548, 9.91]], "Zn": [[4.684, 2.224, 3.484], [10.217, 2.227, 1.429], [2.054, 0.607, 2.104], [3.367, 7.791, 1.575], [10.172, 7.467, 8.842], [10.024, 10.143, 0.57], [5.112, 6.514, 10.396], [6.198, 4.186, 7.501], [6.964, 1.659, 6.724], [5.332, 1.108, 9.138], [10.496, 2.71, 6.983], [3.433, 2.797, 7.242], [5.406, 6.77, 5.174], [9.317, 4.907, 8.092], [8.916, 2.104, 9.228], [4.575, 0.135, 1.391]]}}, "structure_relaxed_by_dft": {"cubic_cell_side_angstrom": 10.622, "positions_angstrom": {"Al": [[7.173, 3.826, 4.471], [1.307, 0.87, 5.461], [3.649, 9.083, 9.399]], "Ga": [[6.87, 7.035, 8.189], [0.143, 7.624, 1.381], [5.378, 9.332, 6.697], [3.004, 9.549, 4.313], [3.362, 4.582, 4.761], [10.431, 3.971, 4.473], [1.275, 4.407, 9.316], [8.95, 4.795, 2.027], [0.077, 8.926, 4.1], [3.772, 3.015, 0.277], [1.455, 9.175, 7.448], [5.413, 5.233, 2.189], [9.014, 1.044, 4.451]], "In": [[1.815, 4.886, 2.116], [6.51, 9.343, 3.667], [8.662, 9.994, 6.939], [7.378, 0.859, 1.396], [7.761, 7.531, 1.054], [8.195, 6.522, 5.394], [6.922, 3.856, 10.548], [3.466, 6.438, 7.928], [1.1, 6.545, 5.639], [1.566, 1.238, 9.246]], "O": [[10.213, 4.66, 6.296], [0.183, 2.849, 9.015], [2.586, 4.528, 7.997], [6.705, 4.964, 5.755], [1.634, 1.756, 7.024], [0.052, 9.253, 2.301], [3.583, 1.934, 1.773], [10.564, 5.641, 9.382], [1.541, 7.304, 7.493], [5.418, 2.438, 7.598], [5.127, 7.021, 1.713], [7.892, 10.164, 5.009], [9.939, 7.494, 5.022], [0.061, 3.863, 2.521], [3.715, 6.114, 5.759], [4.706, 10.177, 10.206], [3.694, 4.948, 2.976], [2.286, 10.053, 6.113], [3.438, 7.435, 9.991], [6.527, 7.852, 6.562], [10.249, 9.181, 7.868], [8.582, 6.666, 7.594], [9.44, 6.572, 2.068], [7.223, 5.446, 1.346], [7.639, 2.261, 5.028], [0.837, 0.936, 0.636], [2.058, 9.834, 9.095], [4.13, 8.577, 7.776], [2.256, 0.677, 3.976], [1.725, 6.812, 1.5], [1.496, 4.904, 4.433], [7.448, 9.372, 1.829], [3.893, 2.93, 5.213], [6.073, 1.965, 0.116], [10.428, 10.421, 5.172], [9.751, 8.26, 10.581], [3.466, 2.055, 9.337], [8.92, 1.431, 7.344], [7.812, 3.789, 8.657], [3.3, 9.542, 2.336], [2.116, 3.96, 0.288], [5.468, 5.769, 8.377], [6.512, 10.516, 7.532], [5.786, 0.633, 2.875], [1.775, 8.115, 4.311], [10.588, 2.198, 4.948], [4.929, 4.499, 0.397], [6.033, 3.739, 3.164], [9.036, 1.207, 2.636], [8.678, 4.647, 3.942], [6.794, 7.221, 3.955], [8.686, 0.65, 10.398], [4.769, 9.223, 4.926], [8.779, 3.395, 0.79], [6.739, 7.585, 9.889]], "Zn": [[4.665, 2.211, 3.48], [10.215, 2.228, 1.428], [2.025, 0.586, 2.094], [3.367, 7.776, 1.578], [10.167, 7.461, 8.821], [9.974, 10.134, 0.583], [5.117, 6.519, 10.386], [6.18, 4.19, 7.48], [6.957, 1.672, 6.705], [5.363, 1.072, 9.109], [10.478, 2.705, 6.977], [3.433, 2.775, 7.25], [5.352, 6.821, 5.141], [9.298, 4.903, 8.08], [8.896, 2.097, 9.219], [4.569, 0.141, 1.389]]}}, "run_times": ["melt and quench on the learned potential PET-MAD-S 1.6 (with VASP's single points, to correct its pressure), 6 runs (97 to 99 atoms): 2,806 to 3,776 s each on 16 vCPUs (AMD EPYC, Intel Xeon).", "r²SCAN+rVV10 relaxation in VASP, 6 runs (97 to 99 atoms): 1,077 to 18,367 s each on 16 vCPUs (AMD EPYC, Intel Xeon).", "r²SCAN response to a field in VASP, 4 runs (97 to 99 atoms): 1,436 to 2,880 s each on 16 vCPUs (AMD EPYC, Intel Xeon).", "r²SCAN+rVV10 force constants in VASP, 4 runs (97 to 99 atoms): 1,361 to 2,057 s each on 16 vCPUs (AMD EPYC, Intel Xeon).", "r²SCAN+rVV10 elastic constants in VASP, 6 runs (97 to 99 atoms): 2,566 to 5,064 s each on 16 vCPUs (AMD EPYC, Intel Xeon).", "HSE06 levels in VASP, 4 runs (97 to 99 atoms): 339 to 433 s each on 16 vCPUs (AMD EPYC, Intel Xeon).", "r²SCAN optical spectrum in VASP, 4 runs (97 to 99 atoms): 2,285 to 2,520 s each on 16 vCPUs (AMD EPYC)."]}